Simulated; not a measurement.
{"formula": "EuPdPb2", "space_group": "Cmcm", "property": "magnetic ordering temperature, exchange couplings and magnons", "method": {"name": "r²SCAN+U (U = 5.4 eV on Eu) linear response, with a classical Monte Carlo", "program": "The DFT code and UppASD 6.0.2"}, "notes": ["The spins are turned slightly, with all the electrons free to relax, and the energy is mapped on E = −Σ J e·e over pairs of unit vectors, so a positive J favours parallel spins.", "The model leaves out anisotropy, which can hold a collinear order against a small gain.", "The Curie–Weiss temperature is much rougher than an ordering temperature, and can have the wrong sign where couplings compete.", "A coupling's neighbours are the number of such pairs that an atom of its first site has, on average.", "The values leave out spin–orbit coupling.", "The remaining notes are on the crystal's structure and ground state.", "r²SCAN puts Eu's filled 4f levels too high, which narrows the gap of a compound of divalent Eu or closes it, and its volume can be 5% too small.", "r²SCAN can choose the wrong magnetic order in a metal."], "caution": "Some of these results are doubtful; see the notes after them.", "structure": {"cell": {"a": 4.608, "b": 11.674, "c": 7.723}, "sites": [["Eu", "4c", 0, 0.0726, 0.25], ["Pd", "4c", 0, 0.8013, 0.25], ["Pb", "8f", 0, 0.3575, 0.0443]], "relaxed_in": "r²SCAN", "starting_structure": "a calculated one from the Open Quantum Materials Database"}, "values": {"neel_temperature_K": null, "mean_field_temperature_K": null, "curie_weiss_temperature_K": -0.28, "model_keeps_the_order": false, "magnon_bandwidth_meV": null, "mean_spins_with_what_they_induce_μB": {"Eu": 7.12}, "chief_couplings": [{"pair": "Eu–Eu", "distance_Å": 4.22, "neighbours": 1, "spins": "parallel", "J_meV": 0.59}, {"pair": "Eu–Eu", "distance_Å": 4.22, "neighbours": 1, "spins": "opposed", "J_meV": 0.3}, {"pair": "Eu–Eu", "distance_Å": 6.11, "neighbours": 4, "spins": "half opposed", "J_meV": -0.16}, {"pair": "Eu–Eu", "distance_Å": 6.25, "neighbours": 4, "spins": "half opposed", "J_meV": -0.18}, {"pair": "Eu–Eu", "distance_Å": 6.28, "neighbours": 4, "spins": "parallel", "J_meV": 0.53}, {"pair": "Eu–Eu", "distance_Å": 7.72, "neighbours": 2, "spins": "opposed", "J_meV": -0.38}, {"pair": "Eu–Eu", "distance_Å": 9.95, "neighbours": 8, "spins": "opposed", "J_meV": -0.12}, {"pair": "Eu–Eu", "distance_Å": 12.02, "neighbours": 4, "spins": "opposed", "J_meV": -0.24}]}, "ground_state": {"method": "r²SCAN", "program": "dft", "energy_above_hull_meV_per_atom": 0, "magnetic_order": "antiferromagnetic", "kind_of_order_is_decided_in_this_method": false}, "notes_on_the_results": {"notes": ["Europium's couplings are weak, so they can be sensitive to the PAW data, to the U, and to the orbitals on which that acts, which here are orthogonalised pseudo-atomic ones.", "In this calculation it is a metal.", "All of one atom's couplings add up to: Eu +6.70 meV. In such a sum each counts as positive where it favours this order. The model fades them out between 12 and 24 Å, and each sum is of the faded ones, though the chief couplings are given whole. Couplings that aren't listed change these sums markedly. Pairs that the crystal's symmetry relates have different couplings in this order, which no Heisenberg model on a rigid lattice would give. One cause may be that the order strains the cell, so that the pairs' lengths differ from those listed by up to 0.02 Å. The couplings are therefore averaged for all but the magnons, and then add up to: Eu +6.06 meV. In the model, parallel spins lie 3.1 meV per spin above this order, with the structure held.", "Cooled in UppASD, the model ends in a spiral or canted state, 0.12 meV per spin below this order. That gain is 3.8% of the cooled state's energy. In that state the Eu–Eu pairs at 4.22 Å that are parallel in this order have a mean cosine of −0.14, and the Eu–Eu pairs at 8.93 Å that are parallel in this order have a mean cosine of −0.14.", "In a classical Monte Carlo (UppASD) the cooled state orders at 21 K, against 24 K in mean field. Since that state isn't the collinear order that was calculated, neither of its temperatures is given as a value. Couplings from small turns may not hold so far from the calculated order, so they suggest only that turning some spins would lower it.", "The response is on a k-mesh of 288 points, with a smearing of 0.1 eV.", "A metal's distant couplings converge slowly. In our test on 142 metals of up to 16 atoms, by the force theorem, a k-mesh 1.5 times as fine, with the couplings faded out by 36 Å, changed the mean-field temperature by a median 1%. It changed those stiffnesses and magnon speeds that we would give as values by a median 3%, and one in ten by over 14%, and it reversed the order's stability against small turns in 9 of the metals.", "The remaining notes are on the crystal's structure and ground state.", "The magnetic order is undecided, since the lowest states are too close to rank with confidence.", "In its magnetic order, a distortion strains the crystal by up to 0.3%, which is averaged out in the structure that is given.", "Spin–orbit coupling takes the ground state's density of states at the Fermi level from 0.45 to 0.58 per eV per atom."]}, "run_times": {"this_property": ["r²SCAN+U single point (16 atoms, 40 k-points, spin-polarised, light settings): 13 s on 16 vCPUs (AMD EPYC).", "r²SCAN+U single point with exchange couplings (16 atoms, 288 k-points, spin-polarised): 13 min on 60 vCPUs (Intel Xeon).", "UppASD, classical Heisenberg Monte Carlo temperature scan with the model's ground state and spin waves (4 spins and 1,144 couplings per cell, supercells of some thousands of spins): 10 min on 2 vCPUs (AMD EPYC).", "Together these used 13 vCPU-hours."]}}